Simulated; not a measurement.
{"formula": "Sr2Mg3Ag", "space_group": "R-3m", "property": "orbital make-up of the electronic states", "method": {"name": "r²SCAN, with Löwdin's projections of the states", "program": "our DFT code", "known_error": "In our tests on 61 crystals, our DFT code and VASP agreed within 0.05 eV on a centre and 1 point on a share nine times in ten, but another choice of orbitals often changes a share by 10 to 60% of itself, and typically moves a centre by 0.1 eV, or by 0.3 for an early metal's d and 0.7 for a metal's p."}, "notes": ["Our DFT code projects the states on free atoms' orbitals, made orthogonal by Löwdin's method, and our own script averages over energy, so counts and shares are approximate.", "A shell's centre is the mean energy of the middle 80% of its filled states, over all its element's atoms, and its marks are the means around their 10% and 90% points. Its count includes its share of the bonds, so a formally empty shell has one too.", "Energies are from the Fermi level, and states are counted down to −12 eV. A shell may have gaps between its marks, so its centre is a mean and needn't be a level. Weight in a distant band can pull a mark far out, and the centre too.", "Densities of states are of both spins, and are converged to about 5%, except beside narrow peaks and in dips. Those at the Fermi level are averaged over about 0.1 eV, so beside a steep edge they take in its tail.", "The empty d shell of Sr is projected on for the shares, and not for the counts.", "The d shell of Sr is wide enough to take in part of the neighbours' states, so its weight at the Fermi level can be too high."], "caution": "Some of these results are doubtful; see the notes after them.", "values": {"filled_shells": {"Ag 4d": {"electrons_per_atom": 9.9, "centre_eV": -4.71, "lower_mark_eV": -4.9, "upper_mark_eV": -4.5}}, "states_at_the_fermi_level_per_eV_per_atom": 0.68, "mean_states_per_eV_per_atom_in_ranges_from_the_fermi_level": {"−1.5 to 0 eV": 0.52, "−0.3 to 0 eV": 0.69, "0 to 0.3 eV": 0.71, "0 to 1.5 eV": 0.68}, "shares_at_the_fermi_level_percent": {"Sr 4d": 51, "Ag 4d": 1, "the rest": 48}, "states_at_the_fermi_level_per_eV_per_atom_of_its_element": {"Sr 4d": 1.04, "Ag 4d": 0.028}}, "structure": {"cell": {"a": 6.263, "c": 15.401}, "sites": [["Sr", "6c", 0, 0, 0.3737], ["Mg", "9d", 0.5, 0, 0.5], ["Ag", "3a", 0, 0, 0]], "relaxed_in": "r²SCAN", "starting_structure": "a calculated one from the Alexandria database"}, "ground_state": {"method": "r²SCAN", "program": "our DFT code", "energy_above_hull_meV_per_atom": 44, "magnetic_order": "none"}, "notes_on_the_results": {"notes": ["Within 1.5 eV of the Fermi level the density of states, per eV and atom and averaged over about 0.1 eV, is highest (0.87) at +1.10 eV. Within 1.5 eV of the Fermi level it is lowest (0.31) at −0.90 eV.", "The rest of the states lies in shells that aren't named, such as most elements' outer s, or in no orbital, as between the atoms. At the Fermi level it is so large that the named shells are a poor description. Most metals' empty p shells aren't projected on, so their neighbours' counts and shares take in part of that weight."]}, "run_times": {"this_property": ["Our DFT code, r²SCAN single point with density of states, 2 runs (6 atoms, 7×7×7 k-mesh, 13×13×13 k-mesh for the density of states): 9 to 11 s each on 16 vCPUs (AMD EPYC).", "Of these, the runs added for the analysis of the shells (methods run: r²SCAN) used 2.9 vCPU-minutes.", "Of these, the runs added for the analysis of the Fermi level (methods run: r²SCAN) used 2.4 vCPU-minutes.", "A calculation may also rest on runs that weren't added for it."]}}